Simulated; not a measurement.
{"material": "amorphous Mg₀.₈Sc₀.₂O₁.₁ on Si", "family": "amorphous insulators on silicon, germanium and other cubic channels", "design": {"channel": "Si", "host": "Mg", "guest": "Sc", "share": 0.2, "nitrogen": 0}, "what": "one cell of amorphous Mg₀.₈Sc₀.₂O₁.₁", "formula": "Mg48Sc12O66", "method": "Quenched from the melt with the learned potential PET-MAD, which also gave the vibrations, and relaxed with its cell in r²SCAN (our DFT code). The gap with vibrations is from one snapshot, so its difference from the gap at rest is noisy. A gap is at Γ. It passes over one filled level for every 20 anions, and up to as many empty ones that are spread over fewer than ten atoms. The optical permittivity is from r²SCAN in VASP.", "check_against_measurements": {"summary": "This method failed its check, against internal photoemission from one group on 12 channels and photoemission from seven groups on silicon. Between channels, a change in the insulator's conduction edge over the channel's valence edge was 0.68 eV off (root mean square), where 0.5 was allowed and predicting no change gives 0.70. A change of insulator was 0.69 eV off for electrons, against 0.64, and 0.87 for holes, against 0.92. Without silica, both were about twice as far off as predicting no change. Against internal photoemission, the conduction edges of insulators other than silica lay 0.5 eV too low on silicon, on average, and 0.5 eV too high on germanium. Barriers for holes were 0.7 eV too high on average, and Al₂O₃'s and HfO₂'s on silicon 0.9 to 2.3 eV too high. Nine of the alloy channels weren't compared, SiGe among them. The channel's gap, which the barrier for electrons subtracts, is unchecked, as are the density, the permittivity and the bonds.", "properties": {}}, "caveats": ["By our own rule, a cell is partly crystallised if its cations' strongest Bragg peak is over half a perfect crystal's. Glassy ones have 0.15 to 0.4 of it, and some lie between.", "The hybrid's gaps of these glasses can miss those of real films by about 2 eV either way. Silica's is 9.9 eV against a measured 8.9 (Afanas'ev and Stesmans, 2000)."], "quench_ps": 14.1, "partly_crystallised": false, "density_g_cm3": 3.124, "optical_permittivity_zz": 3.195, "gap_ev": {"r2scan": 3.734, "hse06": 4.685, "dielectric_dependent_pbe0": 6.002, "dielectric_dependent_pbe0_with_vibrations": 5.848}, "cations": {"Mg": {"anions_around": 4.667, "median_bond_angstrom": 2.03}, "Sc": {"anions_around": 5.583, "median_bond_angstrom": 2.114}}, "largest_force_left_ev_angstrom": 0.015, "structure_from_learned_potential": {"lattice_angstrom": [[11.354, 0.0, 0.0], [0.0, 11.354, 0.0], [0.0, 0.0, 11.354]], "sites_fractional": [["Mg", 0.0923, 0.6715, 0.6405], ["O", 0.9052, 0.4281, 0.3205], ["O", 0.5238, 0.3997, 0.5253], ["O", 0.308, 0.4357, 0.8465], ["O", 0.967, 0.6024, 0.0611], ["Mg", 0.2558, 0.856, 0.0581], ["Sc", 0.6037, 0.4973, 0.6583], ["Mg", 0.1995, 0.6127, 0.2939], ["O", 0.7955, 0.7408, 0.2059], ["Mg", 0.3153, 0.3669, 0.2917], ["Mg", 0.3055, 0.0985, 0.0204], ["O", 0.5651, 0.3198, 0.024], ["O", 0.5316, 0.026, 0.8045], ["Mg", 0.8268, 0.1181, 0.5352], ["O", 0.7265, 0.4987, 0.1096], ["Mg", 0.8013, 0.6216, 0.552], ["Mg", 0.4377, 0.7607, 0.3191], ["O", 0.7668, 0.9865, 0.6393], ["Mg", 0.4799, 0.3987, 0.893], ["Mg", 0.0139, 0.75, 0.4101], ["Mg", 0.6538, 0.6989, 0.8222], ["Mg", 0.9077, 0.2626, 0.2813], ["O", 0.4829, 0.7748, 0.8095], ["Sc", 0.5281, 0.5273, 0.3782], ["Mg", 0.6335, 0.7456, 0.1285], ["O", 0.0186, 0.877, 0.2868], ["O", 0.6655, 0.8114, 0.9662], ["Mg", 0.3634, 0.6512, 0.1151], ["Mg", 0.1628, 0.9735, 0.6163], ["O", 0.7109, 0.545, 0.4164], ["Mg", 0.2343, 0.9029, 0.3171], ["O", 0.0643, 0.2621, 0.5077], ["Sc", 0.3018, 0.5953, 0.5194], ["O", 0.3261, 0.1974, 0.6405], ["O", 0.0314, 0.1444, 0.2588], ["O", 0.2833, 0.7148, 0.9473], ["O", 0.4181, 0.9335, 0.3604], ["Mg", 0.755, 0.3167, 0.7718], ["Mg", 0.0497, 0.4414, 0.4588], ["Sc", 0.4836, 0.775, 0.6226], ["Sc", 0.1102, 0.6541, 0.9685], ["O", 0.88, 0.7801, 0.5244], ["Sc", 0.5509, 0.1693, 0.9093], ["Mg", 0.9099, 0.5309, 0.7546], ["Mg", 0.2412, 0.2513, 0.7905], ["O", 0.343, 0.2326, 0.4067], ["O", 0.9662, 0.5579, 0.5801], ["O", 0.9522, 0.1481, 0.8943], ["O", 0.3427, 0.5279, 0.3575], ["O", 0.0758, 0.5937, 0.802], ["O", 0.7686, 0.4521, 0.6464], ["O", 0.7268, 0.1698, 0.9082], ["Mg", 0.1757, 0.4699, 0.7419], ["Mg", 0.0667, 0.1094, 0.4223], ["O", 0.9059, 0.9336, 0.831], ["O", 0.4876, 0.073, 0.0483], ["O", 0.0246, 0.6304, 0.2889], ["O", 0.3682, 0.1959, 0.8852], ["Sc", 0.3921, 0.6114, 0.853], ["O", 0.9888, 0.0327, 0.5671], ["Mg", 0.2639, 0.4173, 0.0294], ["O", 0.1981, 0.5615, 0.1117], ["Mg", 0.7387, 0.871, 0.5054], ["Mg", 0.5559, 0.4768, 0.1269], ["Mg", 0.4841, 0.2641, 0.6322], ["O", 0.8239, 0.6658, 0.8501], ["Mg", 0.2334, 0.296, 0.5246], ["Sc", 0.0399, 0.4791, 0.1838], ["O", 0.3412, 0.9335, 0.6439], ["Mg", 0.4407, 0.9895, 0.1946], ["O", 0.4258, 0.5218, 0.0217], ["O", 0.576, 0.8925, 0.538], ["O", 0.5122, 0.3774, 0.2689], ["O", 0.1465, 0.4104, 0.3076], ["O", 0.0824, 0.3564, 0.0568], ["O", 0.2075, 0.4579, 0.5734], ["O", 0.3093, 0.9461, 0.9098], ["Mg", 0.352, 0.0541, 0.7731], ["O", 0.5325, 0.6342, 0.2282], ["Mg", 0.5983, 0.0178, 0.6513], ["Mg", 0.7391, 0.3332, 0.0354], ["Mg", 0.8393, 0.8328, 0.9534], ["Mg", 0.5711, 0.0027, 0.4039], ["O", 0.4614, 0.677, 0.4764], ["O", 0.0898, 0.3281, 0.7725], ["O", 0.8804, 0.9572, 0.0916], ["Mg", 0.982, 0.7438, 0.1655], ["Mg", 0.8257, 0.5564, 0.9823], ["O", 0.3109, 0.2763, 0.1349], ["Mg", 0.1428, 0.2247, 0.1522], ["O", 0.5555, 0.5443, 0.8222], ["O", 0.6475, 0.675, 0.6422], ["Mg", 0.2769, 0.8202, 0.782], ["O", 0.2658, 0.9908, 0.1695], ["O", 0.2007, 0.0096, 0.4511], ["O", 0.8459, 0.4046, 0.8961], ["Mg", 0.8227, 0.0836, 0.7902], ["Mg", 0.8437, 0.1097, 0.0264], ["O", 0.7837, 0.2283, 0.4081], ["Mg", 0.021, 0.2053, 0.6701], ["O", 0.2832, 0.7532, 0.2367], ["O", 0.0807, 0.8234, 0.0312], ["Mg", 0.9972, 0.3123, 0.9154], ["O", 0.155, 0.0875, 0.7534], ["Sc", 0.3574, 0.0696, 0.4946], ["Mg", 0.7173, 0.1358, 0.2764], ["Sc", 0.505, 0.8986, 0.9426], ["Mg", 0.0548, 0.9948, 0.1564], ["Sc", 0.9312, 0.8923, 0.6619], ["Sc", 0.0678, 0.0163, 0.8904], ["O", 0.8466, 0.2116, 0.676], ["Mg", 0.7974, 0.5672, 0.2614], ["O", 0.5752, 0.313, 0.7659], ["O", 0.473, 0.8328, 0.1105], ["Mg", 0.5184, 0.2589, 0.3989], ["Mg", 0.4833, 0.2354, 0.1526], ["O", 0.3174, 0.6636, 0.6903], ["O", 0.7404, 0.9801, 0.3648], ["O", 0.5475, 0.1263, 0.2782], ["Mg", 0.7889, 0.3929, 0.4642], ["O", 0.7998, 0.2184, 0.1508], ["O", 0.5387, 0.1306, 0.5298], ["O", 0.1014, 0.8363, 0.7012], ["O", 0.1678, 0.697, 0.4758], ["O", 0.1297, 0.0983, 0.0294], ["Mg", 0.8421, 0.9013, 0.2518]]}, "structure_after_r2scan": {"lattice_angstrom": [[11.641, -0.076, 0.06], [-0.076, 11.356, -0.024], [0.06, -0.024, 11.107]], "sites_fractional": [["Mg", 0.0932, 0.6662, 0.6372], ["O", 0.9068, 0.4289, 0.3193], ["O", 0.5105, 0.4055, 0.528], ["O", 0.3059, 0.434, 0.8401], ["O", 0.9699, 0.6014, 0.0565], ["Mg", 0.2566, 0.8554, 0.0651], ["Sc", 0.6037, 0.4913, 0.6582], ["Mg", 0.1975, 0.625, 0.2932], ["O", 0.7987, 0.7369, 0.2042], ["Mg", 0.3121, 0.3684, 0.2879], ["Mg", 0.3071, 0.1005, 0.027], ["O", 0.5685, 0.3217, 0.0224], ["O", 0.5338, 0.0238, 0.8085], ["Mg", 0.8331, 0.122, 0.5372], ["O", 0.7272, 0.4964, 0.1076], ["Mg", 0.7951, 0.6239, 0.5501], ["Mg", 0.4471, 0.7732, 0.3029], ["O", 0.7659, 0.9922, 0.6375], ["Mg", 0.4713, 0.389, 0.8926], ["Mg", 0.0107, 0.7474, 0.4131], ["Mg", 0.6496, 0.6951, 0.8238], ["Mg", 0.9098, 0.2606, 0.2832], ["O", 0.483, 0.7736, 0.8146], ["Sc", 0.5245, 0.5321, 0.3733], ["Mg", 0.6405, 0.7483, 0.1324], ["O", 0.0108, 0.8747, 0.2887], ["O", 0.6651, 0.8088, 0.9651], ["Mg", 0.3567, 0.6344, 0.1199], ["Mg", 0.1657, 0.9654, 0.6237], ["O", 0.7056, 0.5402, 0.4133], ["Mg", 0.2448, 0.9034, 0.3236], ["O", 0.0651, 0.2623, 0.5068], ["Sc", 0.3026, 0.6, 0.5139], ["O", 0.3185, 0.2003, 0.6404], ["O", 0.0274, 0.1408, 0.2602], ["O", 0.2874, 0.7111, 0.9503], ["O", 0.4159, 0.941, 0.3696], ["Mg", 0.7555, 0.3167, 0.7697], ["Mg", 0.0491, 0.4401, 0.4558], ["Sc", 0.4903, 0.7697, 0.6201], ["Sc", 0.1134, 0.6555, 0.9668], ["O", 0.8694, 0.7821, 0.5172], ["Sc", 0.5557, 0.1704, 0.909], ["Mg", 0.9081, 0.5313, 0.7505], ["Mg", 0.238, 0.2425, 0.7949], ["O", 0.3397, 0.2349, 0.4045], ["O", 0.9617, 0.5639, 0.5728], ["O", 0.9527, 0.145, 0.8992], ["O", 0.3371, 0.5325, 0.3459], ["O", 0.076, 0.5884, 0.8005], ["O", 0.767, 0.4526, 0.6441], ["O", 0.7284, 0.1706, 0.9091], ["Mg", 0.1737, 0.4642, 0.7409], ["Mg", 0.0686, 0.1071, 0.4246], ["O", 0.9029, 0.9318, 0.8286], ["O", 0.4878, 0.0813, 0.0511], ["O", 0.0293, 0.6299, 0.2875], ["O", 0.3744, 0.2005, 0.8829], ["Sc", 0.392, 0.6045, 0.8524], ["O", 0.9881, 0.0366, 0.5707], ["Mg", 0.2587, 0.4135, 0.0261], ["O", 0.1952, 0.56, 0.1103], ["Mg", 0.7356, 0.8771, 0.5024], ["Mg", 0.5578, 0.4777, 0.1199], ["Mg", 0.4735, 0.2668, 0.637], ["O", 0.8191, 0.6633, 0.8453], ["Mg", 0.2295, 0.2996, 0.5223], ["Sc", 0.0419, 0.4776, 0.1824], ["O", 0.3396, 0.9342, 0.6496], ["Mg", 0.4431, 0.0024, 0.2023], ["O", 0.4191, 0.5104, 0.0226], ["O", 0.5775, 0.8946, 0.5409], ["O", 0.506, 0.3815, 0.2669], ["O", 0.1431, 0.3958, 0.3013], ["O", 0.0831, 0.354, 0.0535], ["O", 0.2003, 0.4655, 0.5674], ["O", 0.3274, 0.9427, 0.9213], ["Mg", 0.3562, 0.0521, 0.7801], ["O", 0.5322, 0.6327, 0.2178], ["Mg", 0.6013, 0.0231, 0.6532], ["Mg", 0.7392, 0.3311, 0.0344], ["Mg", 0.8333, 0.8301, 0.9486], ["Mg", 0.5681, 0.0079, 0.4076], ["O", 0.4601, 0.6821, 0.4653], ["O", 0.0937, 0.3206, 0.7723], ["O", 0.8828, 0.9535, 0.0875], ["Mg", 0.9794, 0.743, 0.1643], ["Mg", 0.8288, 0.5555, 0.9813], ["O", 0.3092, 0.2742, 0.1302], ["Mg", 0.1412, 0.2265, 0.157], ["O", 0.5508, 0.5398, 0.8231], ["O", 0.6421, 0.6712, 0.6401], ["Mg", 0.3056, 0.8191, 0.7914], ["O", 0.2731, 0.9931, 0.1754], ["O", 0.1994, 0.0099, 0.4556], ["O", 0.8493, 0.4043, 0.8932], ["Mg", 0.8264, 0.0846, 0.7902], ["Mg", 0.8433, 0.1079, 0.0297], ["O", 0.7872, 0.2292, 0.411], ["Mg", 0.0224, 0.2009, 0.6694], ["O", 0.2903, 0.7575, 0.2286], ["O", 0.0867, 0.8251, 0.0311], ["Mg", 0.9948, 0.3106, 0.9132], ["O", 0.1595, 0.0768, 0.7646], ["Sc", 0.3533, 0.0723, 0.4982], ["Mg", 0.7141, 0.1412, 0.2791], ["Sc", 0.5108, 0.9029, 0.9527], ["Mg", 0.0532, 0.9926, 0.1607], ["Sc", 0.9286, 0.8905, 0.6566], ["Sc", 0.0615, 0.0113, 0.8978], ["O", 0.8536, 0.2159, 0.6789], ["Mg", 0.7962, 0.563, 0.2591], ["O", 0.5778, 0.3108, 0.7631], ["O", 0.502, 0.8523, 0.137], ["Mg", 0.5091, 0.2643, 0.4002], ["Mg", 0.4811, 0.2409, 0.1515], ["O", 0.3259, 0.6645, 0.6874], ["O", 0.7331, 0.9813, 0.3579], ["O", 0.5481, 0.1348, 0.2818], ["Mg", 0.7924, 0.3951, 0.4634], ["O", 0.8013, 0.2199, 0.1523], ["O", 0.5307, 0.134, 0.535], ["O", 0.086, 0.8296, 0.6884], ["O", 0.1711, 0.7005, 0.4694], ["O", 0.1336, 0.0938, 0.0331], ["Mg", 0.8414, 0.9005, 0.2517]]}, "run_times": ["r²SCAN and HSE06 on the channel's crystal in our DFT code (8 atoms): 26 s on 16 vCPUs (Intel Xeon).", "melt, quench and vibrations of the glass with PET-MAD, 6 runs (126 atoms): 2,825 to 3,053 s each on 4 vCPUs (AMD EPYC).", "r²SCAN relaxation of the glass in our DFT code, 6 runs (126 atoms): 140 to 353 s each on 16 vCPUs (AMD EPYC, Intel Xeon).", "levels of the glass in our DFT code, once with HSE06 and twice with dielectric-dependent PBE0, 6 runs (126 atoms): 405 to 973 s each on 16 vCPUs (AMD EPYC, Intel Xeon).", "melt and quench of the insulator on the channel with PET-MAD, 10 runs (251 atoms): 584 to 1,481 s each on 16 vCPUs (AMD EPYC, Intel Xeon).", "r²SCAN relaxation of the stack in our DFT code, 10 runs (251 atoms): 152 to 411 s each on 16 vCPUs (AMD EPYC, Intel Xeon)."]}